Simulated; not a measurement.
{"property": "capture of carriers at a defect's level", "host": "4H-SiC", "formula": "SiC", "space_group": "P6_3mc", "defect": "F on a site of C next to a vacancy of C", "symbol": "F_C–v_C", "level": "(+2/+1)", "lies_on": "the hexagonal site of C and the quasi-cubic site of C", "method": "Every value is calculated by DFT, and not measured, in our plane-wave PAW DFT code. Each is under its method's name: the screened hybrid HSE06; DD-r²SCAN, which is r²SCAN with a share of 1/ε∞ = 0.151 of unscreened exact exchange; the middle-range hybrid HISS; or plain r²SCAN, whose gap is too narrow. The cell has 160 sites, on r²SCAN's lattice, with a shifted 2×2×2 k-mesh and smooth cutoffs centred on 510 eV (HSE06 and HISS) and 570 eV (DD-r²SCAN and r²SCAN). Each charge's start came from a search of many sites, shapes and spins in r²SCAN and HSE06, on an earlier build. HSE06 relaxed those starts. To find two states that a downhill path joins, one charge's structure is then given the other charge and relaxed. Each method relaxed both states at those spins, and followed each along the line through the minima, with closed shells kept unpolarised. Lower electronic states were searched for at both minima's structures, and not at the other points. The points take a looser SCF tolerance than the default, which moved a test's energy by under 0.2 meV. Where the carrier leaves its orbital on the defect, the difference of the two curves is extended as a straight line. Levels have Kumagai and Oba's correction (Phys. Rev. B 89, 195205), and count from that method's own band edges. The ions beyond the cell are added, as a second vibration that a point charge displaces, to the relaxation energies, Huang–Rhys factors, light, barriers and cross-sections. Cross-sections follow Alkauskas, Yan and Van de Walle (Phys. Rev. B 90, 075202), on each method's anharmonic curves. All take HSE06's electron–phonon coupling with the bands within 26 meV of the edge, uncorrected for the cell's charge, and a point charge's Sommerfeld factor at HSE06's harmonic mean mass. That analysis is by our own code. There is no spin–orbit coupling, dispersion term, vibrational entropy or narrowing of the gap by vibrations.", "lab_check": {"result": "This kind missed most of the marks that were set before it was compared with measurements. Only its levels passed. The figures are HSE06's, mostly for Si, Ge and GaN, and no gate oxide or silicon nitride was checked.", "levels": "Passed in HSE06 and DD-r²SCAN, and missed in the other two. 55 of 57 were found, and missed by 0.13 eV on average (10% of the gap), and by up to 0.67. DD-r²SCAN's missed by 0.13, HISS's by 0.18 and r²SCAN's by 0.28. Differences within a host missed by 0.14 eV, which is 90% of their mean size, though those over 0.2 eV had the right sign in 93% of pairs. The only three in oxides (Ga₂O₃ and ZnO) were all about 0.4 eV too shallow (34 to 71% of their depth). HSE06's gaps of GaN and AlN are 8% too narrow, and the other hybrids' 5 to 16% too wide. Oxides' gaps may be further off.", "relaxation_energies": "Missed. 20 were too large by 0.17 eV on average (53% of the measured mean), as an offset and not a factor, and the other hybrids' were larger still. In GaN about 0.07 eV of that comes from how the measured ones are defined. Changes within a host were good to 28%, and those over 0.1 eV had the right sign in 96% of pairs. Ten phonon energies were 37% too low, largely as they leave out the ions beyond the cell.", "light": "Missed. All 16 energies were too low, by 0.45 eV on average (17%; DD-r²SCAN's missed by 12% and HISS's by 11%) and by up to 1.3 in ZnO, though changes over 0.2 eV within a host all had the right sign. Ten widths in GaN were within 11% on average, but their order was unreliable.", "cross_sections": "Missed badly. 30 of 44 got a value. The 16 that release under three times their relaxation energy were off by a median factor of 10, and by up to 10⁵. The other 14 were off by a median factor of about 6,000, and by up to 10¹⁰ or more, nearly all too low, as were all 7 at attractive centres.", "barriers": "Missed. The cross-sections' own had a value for only 11, which missed by 0.02 eV on average, or as much as their size. Of the 16 classical barriers on the curves, 8 were under 0.1 eV, and the rest were 0.12 to 2.3 eV. So a high barrier or a small cross-section here doesn't show that the real capture is slow."}, "known_error": "A random sample, of 69 levels of 25 defects, was repeated in HSE06 in a cell about twice as large, at one k-point. In gaps over 2 eV the levels moved by 0.3% of the gap on average, the relaxation energies by 1.5% of their mean and the barriers by 5% of theirs. In narrower gaps those were 1.3%, 7% and 27%, the last mostly in a few cases. Cross-sections typically moved under twofold, but at worst by over 10⁵ (in Ge). By the later, fuller set of those repeats, about one in nine distances between the minima, and one in seven Huang–Rhys factors, moved by 10% or more. Searching 26 crossings in all coordinates changed their barriers by about 20% of their mean, and lowered 5 by over 0.1 eV. In a small cell, VASP's HSE06 repeated 172 sums of the two relaxation energies to 0.3% of their mean in the wider gaps, and to 0.5% in the narrower. In one more it ended in another electronic state, and was 55% higher. A barrier that rests on an extended curve is rough. Searching 61 defects again, with three times the random moves, found a lower state at 7 of their 183 stable charges (4%).", "definitions": "Q is the mass-weighted distance along the straight line from the higher charge's minimum (x = 0) to the lower's (x = 1). A charge's relaxation energy is its energy at the other's structure above its own minimum. Its phonon energy is from the cell's curvature along Q about that minimum, and its Huang–Rhys factor counts the phonons in its relaxation. A barrier on the curves is the least classical energy at which the two states meet, with the carrier at its band's edge. Tunnelling or a crossing off the line can make a real activation energy far lower, and a repulsive centre's field adds to it. Marcus's is (released − λ)²/4λ, for the mean relaxation energy λ, where the two are within twofold. A capture is inverted if it releases more than the final charge's relaxation energy. Light's energies are vertical ones, between the level and that band's edge. They're given where they lie in the gap and both charges keep the carrier on the defect, and don't show that it glows. A width is at half height, for a Gaussian. It takes one vibration along the line for all those in the cell, and so is narrower than they would give wherever soft and stiff ones both take part. A cross-section is for direct capture by many phonons alone, into one final structure, and is the coefficient over √(3kT/m), with the density-of-states mass. It leaves out capture through excited or hydrogen-like states, other vibrations, Auger capture and light, so a real one can be far larger. The carrier is taken to be in its band, though many oxides trap holes by themselves. A host's atom between the sites, with an empty site beside it, has sometimes just swung aside by about 1 Å, with its bonds whole. A small v is a vacancy.", "notes_with_values_in_HSE06_unless_they_name_another_method": ["Some of these results are doubtful; see the notes after them."], "band_gap_eV": {"HSE06": 3.14, "DD-r²SCAN": 3.5, "HISS": 3.68, "r²SCAN": 2.61}, "level_above_valence_band_eV": {"HSE06": 0.7, "DD-r²SCAN": 0.9, "HISS": 1.02, "r²SCAN": 0.4}, "distance_between_the_minima_u½Å": {"HSE06": 2.03, "DD-r²SCAN": 2.03, "HISS": 2.18, "r²SCAN": 1.92}, "longest_move_of_an_atom_Å": {"HSE06": 0.23, "DD-r²SCAN": 0.23, "HISS": 0.25, "r²SCAN": 0.22}, "part_of_each_relaxation_energy_from_ions_beyond_the_cell_eV": 0.09, "states": [{"charge": 2, "net_spin_μB": 1, "structure_in_HSE06": "One F lies between the sites, with 2 Si at 1.63 to 2.12 Å. A 4-fold site of C is empty, 1.80 Å from the F. A 4-fold site of C is empty, 1.29 Å from the F. The two empty sites are 3.09 Å apart. Of the host's other atoms, these have drawn together: Si–Si from 3.08 to 2.50 Å.", "relaxation_energy_eV": {"HSE06": 0.62, "DD-r²SCAN": 0.65, "HISS": 0.75, "r²SCAN": 0.55}, "phonon_energy_meV": {"HSE06": 33, "DD-r²SCAN": 34, "HISS": 34, "r²SCAN": 33}, "Huang_Rhys_factor": {"HSE06": 17.0, "DD-r²SCAN": 17.0, "HISS": 20.0, "r²SCAN": 15.0}}, {"charge": 1, "net_spin_μB": 0, "structure_in_HSE06": "One F lies between the sites, with 1 Si at 1.63 Å. A 4-fold site of C is empty, 1.81 Å from the F. A 4-fold site of C is empty, 1.29 Å from the F. The two empty sites are 3.09 Å apart. Of the host's other atoms, these have drawn together: Si–Si from 3.08 to 2.44 Å.", "relaxation_energy_eV": {"HSE06": 0.59, "DD-r²SCAN": 0.6, "HISS": 0.69, "r²SCAN": 0.53}, "phonon_energy_meV": {"HSE06": 36, "DD-r²SCAN": 36, "HISS": 37, "r²SCAN": 35}, "Huang_Rhys_factor": {"HSE06": 15.0, "DD-r²SCAN": 15.0, "HISS": 17.0, "r²SCAN": 13.0}}], "electron_capture": {"reaction": "F_C–v_C(+2) + e⁻ → F_C–v_C(+1)", "centre": "attractive", "energy_released_eV": {"HSE06": 2.44, "DD-r²SCAN": 2.6, "HISS": 2.67, "r²SCAN": 2.2}, "barrier_on_the_curves_eV": {"HSE06": "not found, as too few points count", "DD-r²SCAN": "not found, as too few points count", "HISS": "not found, as too few points count", "r²SCAN": "not found, as too few points count"}, "Marcus's_barrier_eV": {"HSE06": 1.39, "DD-r²SCAN": 1.57, "HISS": 1.32, "r²SCAN": 1.28}, "emitted_light_eV": {"HSE06": 1.85, "DD-r²SCAN": 2.0, "HISS": 1.98, "r²SCAN": 1.67}, "its_width_at_0_K_eV": {"HSE06": 0.36, "DD-r²SCAN": 0.36, "HISS": 0.38, "r²SCAN": 0.35}, "absorbed_light_that_frees_the_carrier_eV": {"HSE06": 3.06, "DD-r²SCAN": 3.25, "HISS": 3.42}, "no_cross_section": "The curves give none."}, "hole_capture": {"reaction": "F_C–v_C(+1) + h⁺ → F_C–v_C(+2)", "centre": "repulsive", "energy_released_eV": {"HSE06": 0.7, "DD-r²SCAN": 0.9, "HISS": 1.02, "r²SCAN": 0.4}, "barrier_rests_on_an_extended_curve_in": "HSE06, DD-r²SCAN and HISS", "barrier_on_the_curves_eV": {"HSE06": 0.0, "DD-r²SCAN": 0.03, "HISS": 0.03, "r²SCAN": 0.01}, "Marcus's_barrier_eV": {"HSE06": 0.0, "DD-r²SCAN": 0.03, "HISS": 0.03, "r²SCAN": 0.01}, "emitted_light_eV": {"HSE06": 0.08, "DD-r²SCAN": 0.26, "HISS": 0.27}, "absorbed_light_that_frees_the_carrier_eV": {"HSE06": 1.29, "DD-r²SCAN": 1.5, "HISS": 1.7, "r²SCAN": 0.93}, "direct_multiphonon_cross_section_at_300_K_cm²": {"HSE06": 4.2e-17, "DD-r²SCAN": 2.2e-17, "HISS": 2.5e-17, "r²SCAN": 2.6e-17}, "its_range_among_the_hybrids_in_decades": 0.3, "in_HSE06": {"coupling_eV_per_u½Å": 0.032, "coupling_taken_at": "F_C–v_C(+2)", "Sommerfeld_factor_at_300_K": 0.0028, "coefficient_at_300_K_cm³_per_s": 3.8e-10, "cross_section_cm²": {"150 K": 7.6e-18, "450 K": 8.4e-17}, "its_activation_energy_near_300_K_eV": 0.05}}, "agreement_between_methods": {"the_level_lies": {"in the gap's lower half": "HSE06, DD-r²SCAN, HISS and r²SCAN"}, "the_electron's_capture_is": {"inverted": "HSE06, DD-r²SCAN, HISS and r²SCAN"}, "the_hole's_capture_is": {"inverted": "HSE06, DD-r²SCAN and HISS", "not inverted": "r²SCAN"}, "range_of_λ_among_the_hybrids_as_percent_of_its_mean": 17}, "atoms_in_HSE06": {"orbital_that_takes_the_carrier": "By Löwdin's projections at x = 0.5 and one k-point, which can make like atoms differ, it has 20% on Si6 (mostly p), 20% on Si5 (mostly p) and 13% on Si1 (mostly p), and 6% on the half of the atoms that is furthest from the defect.", "bonds_and_near_distances_that_change_most_Å_from_+2_to_+1": ["Si5–Si6 3.230 → 2.771", "Si5–Si4 3.280 → 3.182", "Si5–C4 1.863 → 1.961", "Si6–C5 1.864 → 1.960", "Si4–Si6 3.279 → 3.184", "Si4–Si1 2.501 → 2.436", "C3–Si4 1.918 → 1.951", "Si6–C2 1.865 → 1.895", "Si5–C1 1.864 → 1.894"], "shortest_distances_between_a_vacancy's_neighbours_Å": ["Si–Si 2.50 → 2.44 (3.08 in the perfect crystal)", "Si–Si 2.94 → 2.93 (3.08 in the perfect crystal)", "Si–Si 3.23 → 2.77 (3.08 in the perfect crystal)", "Si–Si 3.26 → 3.18 (3.08 in the perfect crystal)", "Si–Si 3.22 → 3.22 (3.08 in the perfect crystal)", "Si–Si 3.26 → 3.19 (3.08 in the perfect crystal)"], "columns": "atom | place at x = 0, in Å from the defect's middle | move to x = 1, in Å | moments at x = 0 and 1, in μB | Bader charges likewise", "nearest_atoms": ["F1 | 0.08 -0.04 0.14 | 0.05 -0.03 -0.04 | 0.02 0.00 | -1.00 -0.98", "Si1 | 0.69 -0.40 -1.33 | 0.02 -0.01 -0.05 | 0.12 0.00 | 2.18 2.08", "Si2 | 0.79 -2.15 1.90 | 0.00 0.01 0.00 | 0.00 0.00 | 2.18 2.18", "Si3 | 2.27 0.39 1.90 | -0.01 0.00 0.00 | 0.00 0.00 | 2.19 2.19", "Si4 | -0.70 0.40 -3.26 | 0.06 -0.03 0.01 | 0.05 0.00 | 2.21 2.26", "Si5 | -0.89 2.38 -0.65 | -0.11 -0.20 -0.01 | 0.18 0.00 | 2.39 2.12", "Si6 | -2.51 -0.42 -0.65 | 0.12 0.20 -0.01 | 0.18 0.00 | 2.39 2.12", "Si7 | -0.95 0.55 1.90 | -0.01 0.01 0.04 | 0.03 0.00 | 2.66 2.63", "C1 | -0.84 2.26 1.21 | -0.01 -0.01 0.02 | 0.02 0.00 | -2.83 -2.83", "C2 | -2.38 -0.41 1.21 | 0.00 0.01 0.02 | 0.02 0.00 | -2.83 -2.83", "C3 | -2.29 1.32 -3.79 | 0.02 -0.01 0.02 | 0.01 0.00 | -2.79 -2.78", "C4 | 0.69 3.08 -1.34 | -0.05 -0.07 0.01 | 0.01 0.00 | -2.81 -2.77", "C5 | -2.33 -2.14 -1.34 | 0.03 0.08 0.01 | 0.01 0.00 | -2.81 -2.77"]}, "curves_in_HSE06": {"columns": "x | Q in u½Å | the cell's energy in eV above its own minimum, of F_C–v_C(+2) | of F_C–v_C(+1). Brackets mark a point that the curve leaves out, as one charge's electrons are changing their state there or before it, and a dash one that wasn't obtained.", "points": ["-2.19 | -4.45 | 2.598 | (4.189)", "-1.61 | -3.26 | 1.400 | 2.855", "-1.05 | -2.14 | 0.601 | 1.842", "-0.51 | -1.04 | 0.141 | 1.058", "0.00 | 0.00 | 0.000 | 0.502", "0.25 | 0.51 | 0.034 | 0.296", "0.50 | 1.01 | 0.134 | 0.139", "0.75 | 1.52 | 0.301 | 0.037", "1.00 | 2.03 | 0.531 | 0.000", "1.50 | 3.04 | (1.168) | 0.179", "1.88 | 3.82 | (1.728) | 0.652", "2.23 | 4.53 | – | 1.460", "2.55 | 5.17 | – | 2.674"]}, "host_crystal": {"primitive_cell_Å": ["3.0779 0.0000 0.0000", "-1.5390 2.6655 0.0000", "0.0000 0.0000 10.0772"], "supercell_matrix": [[0, 4, 0], [2, -1, -1], [-5, -2, 0]], "nearest_image_Å": 12.3, "means_over_directions_in_r²SCAN": {"optical_permittivity": 6.64, "static_permittivity": 10.0, "mean_longitudinal_optical_phonon_meV": 121}, "masses_of_one_band_and_valley_in_HSE06": {"electron": {"density_of_states": 0.35, "harmonic_mean": 0.34}, "hole": {"density_of_states": 1.6, "harmonic_mean": 0.68}}}, "notes_on_the_results": {"notes_with_values_in_HSE06_unless_they_name_another_method": ["This F_C–v_C(+2) lies 0.55 eV above the lowest that was found at that charge, which lies on the quasi-cubic site of C and the quasi-cubic site of C. The level between the two charges' lowest states, which needs a change of site, is at 1.25 eV from the valence band's edge.", "In F_C–v_C(+2), F has left its site.", "In F_C–v_C(+1), F has left its site."]}, "run_times": ["HSE06 relaxation and search for lower electronic states in our DFT code, 4 runs (159 atoms): 24 to 30 s each on one H100.", "HSE06 in our DFT code: both charges' relaxations, the points of both curves, and the searches for lower electronic states (159 atoms): 188 s on one H100.", "HSE06 relaxation of the perfect supercell, and band edges in the primitive cell, in our DFT code (160 atoms): 17 s on one H200.", "HSE06 electron–phonon couplings with the band edges in our DFT code (159 atoms): 154 s on one H100.", "DD-r²SCAN in our DFT code: both charges' relaxations, the points of both curves, and the searches for lower electronic states (159 atoms): 394 s on one H100.", "DD-r²SCAN relaxation of the perfect supercell, and band edges in the primitive cell, in our DFT code (160 atoms): 17 s on one H200.", "HISS in our DFT code: both charges' relaxations, the points of both curves, and the searches for lower electronic states (159 atoms): 406 s on one H100.", "HISS relaxation of the perfect supercell, and band edges in the primitive cell, in our DFT code (160 atoms): 24 s on one H200.", "r²SCAN in our DFT code: both charges' relaxations, the points of both curves, and the searches for lower electronic states (159 atoms): 1,335 s on 32 vCPUs (AMD EPYC 9755).", "r²SCAN relaxation of the perfect supercell, and band edges in the primitive cell, in our DFT code (160 atoms): 28 s on 32 vCPUs (AMD EPYC)."]}